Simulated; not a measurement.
{"formula": "FeSb3(PO4)6", "space_group": "R3", "property": "orbital make-up of the electronic states", "method": {"name": "r²SCAN+U (U = 2.5 eV on Fe), with Löwdin's projections of the states", "program": "our DFT code", "known_error": "In our tests on eleven compounds of Cr to Ni, VASP's U, which acts on other orbitals than our DFT code's, gave the d states 1 to 9 points more of the valence edge, in one made the lowest empty state another band's, and moved the d states' centre up by up to 0.4 eV and the anion's p down by up to 0.6 in the five where those were compared, while another choice of orbitals often changes a share by 10 to 60% of itself."}, "notes": ["Our DFT code projects the states on free atoms' orbitals, made orthogonal by Löwdin's method, and our own script averages over energy, so counts and shares are approximate.", "A shell's centre is the mean energy of the middle 80% of its filled states, over all its element's atoms, and its marks are the means around their 10% and 90% points. Its count includes its share of the bonds, so a formally empty shell has one too.", "What a shell has below the lowest energy that is counted, as in the 2s bands of N, O and F, is left out, so its count can be short.", "Energies are from the valence-band top, and states are counted down to −12 eV, or −17 for Sb 5s. A shell may have gaps between its marks, so its centre is a mean and needn't be a level. Weight in a distant band can pull a mark far out, and the centre too.", "The U lowers the filled states of the shell that it acts on and raises the empty ones, so these figures depend on its size.", "The shares of the highest filled and the lowest empty state are means over any states that are degenerate with them. Those within 0.3 eV can differ, since a flatter band nearby can outweigh that state.", "The rest of the states lies in shells that aren't named, such as most elements' outer s, or in no orbital, as between the atoms. Most metals' empty p shells aren't projected on, so their neighbours' counts and shares take in part of that weight.", "These states are calculated without spin–orbit coupling, which would split Sb 5p.", "The remaining notes are on the crystal's structure and ground state.", "In our tests on oxides, the gap in r²SCAN with a U missed measured ones by 0.5 eV on average, and was about as often too wide as too narrow.", "r²SCAN+U can choose the wrong magnetic order, or give one to a crystal that really has none."], "caution": "The crystal's structure or ground state is in some doubt; see the notes after the results.", "values": {"filled_shells": {"Fe 3d": {"electrons_per_atom": 5.5, "centre_eV": -5.32, "lower_mark_eV": -7.2, "upper_mark_eV": -1.5}, "Sb 5s": {"electrons_per_atom": 0.6, "centre_eV": -10.45, "lower_mark_eV": -11.6, "upper_mark_eV": -5.3}, "Sb 5p": {"electrons_per_atom": 1.1, "centre_eV": -7.06, "lower_mark_eV": -9.2, "upper_mark_eV": -3.1}, "P 3p": {"electrons_per_atom": 1.1, "centre_eV": -5.38, "lower_mark_eV": -8.3, "upper_mark_eV": -2.3}, "O 2p": {"electrons_per_atom": 5.1, "centre_eV": -3.03, "lower_mark_eV": -7.5, "upper_mark_eV": -0.6}}, "shares_within_0.3_eV_of_the_valence_band_top_percent": {"O 2p": 93, "Fe 3d": 4, "P 3p": 1, "the rest": 2}, "shares_within_0.3_eV_of_the_conduction_band_bottom_percent": {"Fe 3d": 89, "O 2p": 7, "P 3p": 1, "Sb 5s": 1, "the rest": 1}, "shares_of_the_highest_filled_state_percent": {"O 2p": 88, "Fe 3d": 8, "P 3p": 1, "the rest": 3}, "shares_of_the_lowest_empty_state_percent": {"Fe 3d": 88, "O 2p": 7, "P 3p": 2, "Sb 5s": 1, "the rest": 1}, "other_spins_edge_below_the_valence_band_top_eV": 0.13, "other_spins_edge_above_the_conduction_band_bottom_eV": 0.21, "top_and_bottom_have_opposite_spins": true}, "structure": {"cell": {"a": 8.322, "c": 22.278}, "sites": [["Fe", "3a", 0, 0, 0.0038], ["Sb", "3a", 0, 0, 0.2145], ["Sb", "3a", 0, 0, 0.5002], ["Sb", "3a", 0, 0, 0.7094], ["P", "9b", 0.0027, 0.2859, 0.1059], ["P", "9b", -0.002, 0.7128, 0.6087], ["O", "9b", 0.0808, 0.2189, 0.7601], ["O", "9b", 0.0805, 0.2206, 0.0576], ["O", "9b", -0.007, 0.8014, 0.5484], ["O", "9b", -0.0236, 0.8061, 0.2691], ["O", "9b", 0.1445, 0.46, 0.8337], ["O", "9b", 0.1991, 0.7534, 0.3251], ["O", "9b", 0.1898, 0.7521, 0.6222], ["O", "9b", 0.1297, 0.4972, 0.1153]], "relaxed_in": "r²SCAN+U (U = 2.5 eV on Fe)", "starting_structure": "a calculated one from the Materials Project"}, "ground_state": {"method": "r²SCAN+U", "program": "our DFT code", "energy_above_hull_meV_per_atom": 0, "magnetic_order": "ferromagnetic", "kind_of_order_is_decided_in_this_method": false}, "notes_on_the_results": {"notes": ["The remaining notes are on the crystal's structure and ground state.", "The crystal's relaxation moved far from the starting structure.", "The magnetic order is undecided, since the lowest states are too close to rank with confidence. The spins lie 8.3 Å or more apart and hardly couple, so they would be paramagnetic at all but the lowest temperatures."]}, "run_times": {"this_property": ["Our DFT code, r²SCAN+U single point with density of states (34 atoms, 4×4×4 k-mesh, 8×8×8 k-mesh for the density of states, spin-polarised): 3.2 min on 16 vCPUs (AMD EPYC)."]}}